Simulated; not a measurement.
{"formula": "BaSr2Au2", "space_group": "P4/mbm", "property": "Bader charges", "method": {"name": "r²SCAN, with Bader's analysis of the density", "program": "our DFT code", "known_error": "In our tests on over 100 crystals, our DFT code's and VASP's mean charges of an element differed by 0.01 e in the median, and by about 0.3 e at most, in perchlorates, where our DFT code's match a calculation with all the electrons."}, "notes": ["A Bader charge is not an oxidation state: in a salt it's usually smaller, and in an alloy it also counts how the atoms share the space.", "Our own script averages the atoms' charges, and gives any maximum of the density on a bond between two like atoms of a non-metal or metalloid to those atoms.", "Electrons between the atoms, as in an electride, count as an atom's unless the density has a maximum there.", "The values leave out spin–orbit coupling."], "values": {"mean_charges_e": {"Ba": 0.6, "Sr": 1.27, "Au": -1.57}, "mean_basin_volumes_Å3": {"Ba": 38.7, "Sr": 23.2, "Au": 41.5}}, "structure": {"cell": {"a": 8.509, "c": 4.645}, "sites": [["Ba", "2a", 0, 0, 0], ["Sr", "4h", 0.1597, 0.6597, 0.5], ["Au", "4g", 0.3739, 0.8739, 0]], "relaxed_in": "r²SCAN", "starting_structure": "a calculated one from the Alexandria database"}, "ground_state": {"method": "r²SCAN", "program": "our DFT code", "energy_above_hull_meV_per_atom": 48, "magnetic_order": "none"}, "notes_on_the_results": {"notes": ["The remaining notes are on the crystal's structure and ground state.", "Another structure of this formula, one from Alexandria in space group P2_1/m, lies 22 meV per atom below the crystal."]}, "run_times": {"this_property": ["Our DFT code, r²SCAN single point with Bader charges (10 atoms, 252 k-points): 31 s on 4 vCPUs (Intel Xeon)."]}}